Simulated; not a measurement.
{"material": "amorphous Si₅₀N₃₃C₁₇ at 2.938 g/cm³", "family": "covalent amorphous films", "design": {"base": "Si", "second": "N", "second_percent": 33, "third": "C", "third_percent": 17, "fourth": null, "fourth_percent": 0, "packing": 105}, "nominal_atomic_percent": {"C": 17.0, "N": 33.0, "Si": 50.0}, "method": "One cell of this glass, which learned potentials quenched from the melt and DFT then relaxed. One cell's values scatter about the glass's. Springs hindered gas molecules from forming while it was hot, and where there is Si they also hinder any O from bonding to C or H. The density is an input. So fast a quench leaves far more dangling bonds than a real film has, and the composition may really crystallise or unmix. VASP then calculated the cells in r²SCAN+rVV10 at one k-point, without spin. A cell counts as relaxed if no force is over 0.15 eV/Å. A learned potential proposes how the ions follow a strain or a field, and directions in which it slides are pinned. That can leave one cell's modulus a fifth too high. The moduli are Voigt's averages, an upper bound. Neighbours are counted within 0.4 Å of the sum of their covalent radii but not across four-membered rings, and their means are over the atoms other than hydrogen. The mean bond length averages each kind of bond's median, and leaves out bonds to hydrogen. The formation energy is from the elements' crystals and molecules, whose runs had their own cutoff and k-meshes, with no correction. The electrons' responses are plain r²SCAN's. The spectrum is of independent electrons on a finer mesh, with the empty bands raised by HSE06's shift. The index is at 633 nm, from ε∞ in a finite field, with that spectrum's dispersion. A defect's absorption can pull a cell's index below √ε∞.", "check_against_measurements": {"summary": "Against measurements on deposited films, at their measured densities, this method's mean error, and its root-mean-square error in a change, were: Young's modulus 15% high and 31% (9 cases, and 4 with no value); index 31% high and 76% (10 cases, and 7 with no value); dielectric constant κ 4% low and 23% (13 cases, and 1 with no value). Over amorphous materials of all sorts, they were 1% high and 2% for 50 bond lengths, and 1% high and 13% for 53 coordination numbers. The index did no better than predicting no change. No formation energy or thermal conductivity was compared.", "properties": {"Young's modulus": {"bar": "missed, with an error in a change of 31%, against a bar of 22% and 143% for predicting no change", "least_change_taken_as_resolved": "37%"}, "dielectric constant κ": {"bar": "missed, with an error in a change of 23%, against a bar of 15% and 40% for predicting no change", "least_change_taken_as_resolved": "27%"}, "mean bond length": {"bar": "missed, with an error in a change of 2.7% among films, against a bar of 2% and 22% for predicting no change", "least_change_taken_as_resolved": "4%"}, "mean coordination number": {"bar": "missed, with an error in a change of 13% (15% among films), against a bar of 10% and 69% for predicting no change", "least_change_taken_as_resolved": "17%"}}, "failed": {"refractive index": "an error in a change of 76%, against a bar of 3.5% and 18% for predicting no change"}}, "atoms_in_the_cell": {"C": 17, "N": 34, "Si": 51}, "density_g_per_cm3": 2.938, "youngs_modulus_gpa": 281.739, "mean_coordination": 3.667, "mean_bond_length_angstrom": 1.862, "formation_energy_ev_per_atom": -0.553, "pressure_gpa": -4.644, "static_dielectric_constant": 10.881, "refractive_index": 2.581, "bulk_modulus_gpa": 158.287, "shear_modulus_gpa": 117.065, "electronic_dielectric_constant": 6.334, "hse06_gap_between_levels_at_gamma_ev": 1.139, "failures": [], "structure_from_the_learned_potential": {"cubic_cell_side_angstrom": 10.609, "positions_angstrom": {"C": [[10.189, 5.913, 0.113], [10.373, 8.706, 9.96], [4.697, 5.253, 2.426], [2.239, 7.439, 1.373], [9.964, 0.54, 4.546], [8.27, 1.766, 9.461], [9.893, 3.086, 0.936], [3.457, 10.127, 3.0], [7.368, 2.352, 2.885], [6.381, 3.862, 8.163], [1.885, 4.302, 1.745], [2.626, 4.515, 4.725], [7.279, 4.634, 0.44], [8.417, 2.548, 6.312], [9.269, 0.184, 1.455], [5.695, 3.8, 4.992], [6.654, 9.921, 2.655]], "N": [[9.322, 4.164, 8.624], [3.571, 3.748, 7.46], [1.199, 1.383, 2.799], [8.109, 6.973, 9.265], [1.482, 3.788, 9.514], [4.277, 3.833, 10.323], [2.432, 9.918, 10.445], [2.752, 7.16, 6.58], [4.543, 6.059, 5.365], [6.895, 6.922, 3.887], [9.454, 5.274, 5.632], [7.774, 9.421, 5.208], [10.569, 6.978, 7.682], [10.566, 3.612, 3.835], [2.408, 7.42, 9.177], [2.601, 1.807, 0.571], [5.181, 8.607, 5.427], [0.241, 0.79, 9.671], [4.758, 6.428, 0.006], [2.108, 7.592, 4.093], [7.68, 7.208, 6.618], [10.495, 6.319, 3.09], [5.231, 7.267, 8.014], [10.057, 8.124, 5.316], [3.704, 0.154, 6.22], [5.105, 7.978, 2.176], [0.594, 9.157, 2.908], [8.021, 7.758, 1.248], [2.276, 1.448, 8.234], [1.391, 9.498, 7.658], [5.501, 0.78, 4.67], [0.729, 3.603, 6.786], [3.943, 2.471, 2.965], [9.513, 10.391, 7.322]], "Si": [[1.659, 8.381, 10.443], [4.19, 7.489, 9.403], [7.744, 3.612, 9.296], [9.883, 7.091, 9.265], [5.365, 4.898, 0.563], [9.415, 9.748, 5.668], [2.252, 8.693, 2.763], [8.467, 1.733, 4.564], [6.982, 7.687, 8.129], [5.062, 0.879, 9.156], [9.617, 3.922, 6.888], [10.498, 0.094, 2.824], [5.712, 5.571, 4.041], [9.416, 6.85, 6.341], [1.602, 7.756, 7.684], [1.946, 3.157, 7.947], [4.463, 7.429, 6.495], [9.542, 5.009, 3.82], [4.093, 4.303, 5.888], [2.75, 6.362, 5.042], [2.628, 3.517, 0.201], [2.157, 0.273, 6.913], [4.305, 10.073, 4.771], [8.345, 1.09, 7.678], [4.197, 9.719, 10.292], [8.237, 3.789, 1.93], [6.606, 3.09, 6.545], [4.795, 3.291, 8.724], [1.178, 3.42, 5.099], [3.294, 4.144, 2.972], [10.6, 10.017, 8.611], [0.865, 6.032, 1.6], [10.436, 4.224, 10.002], [7.048, 0.038, 4.312], [2.884, 1.234, 2.264], [8.819, 9.247, 0.438], [7.504, 0.74, 1.808], [0.346, 7.762, 3.918], [6.883, 7.993, 5.274], [6.813, 8.039, 2.461], [5.26, 0.983, 6.628], [4.066, 6.819, 1.531], [6.6, 10.154, 7.835], [5.555, 2.369, 3.768], [4.936, 9.675, 1.921], [7.131, 0.443, 10.144], [0.559, 3.049, 2.295], [1.066, 1.175, 4.986], [9.631, 1.446, 0.069], [1.926, 0.858, 9.898], [8.237, 6.293, 0.279]]}}, "structure_relaxed_by_dft": {"cubic_cell_side_angstrom": 10.609, "positions_angstrom": {"C": [[10.186, 5.929, 0.115], [10.388, 8.71, 10.001], [4.692, 5.255, 2.421], [2.253, 7.428, 1.375], [10.015, 0.545, 4.565], [8.268, 1.801, 9.478], [9.846, 3.123, 0.916], [3.465, 10.137, 2.934], [7.377, 2.339, 2.907], [6.387, 3.915, 8.145], [1.877, 4.3, 1.726], [2.6, 4.473, 4.721], [7.276, 4.641, 0.432], [8.407, 2.521, 6.335], [9.262, 0.18, 1.473], [5.692, 3.793, 4.99], [6.642, 9.913, 2.679]], "N": [[9.324, 4.182, 8.611], [3.566, 3.737, 7.443], [1.109, 1.383, 2.446], [8.097, 7.014, 9.279], [1.469, 3.807, 9.516], [4.28, 3.865, 10.295], [2.461, 9.918, 10.478], [2.716, 7.154, 6.574], [4.517, 6.06, 5.36], [6.874, 6.918, 3.899], [9.466, 5.259, 5.626], [7.763, 9.432, 5.217], [10.551, 7.005, 7.684], [10.6, 3.535, 3.83], [2.41, 7.42, 9.176], [2.733, 1.817, 0.538], [5.13, 8.625, 5.402], [0.261, 0.8, 9.703], [4.762, 6.442, 10.601], [2.092, 7.578, 4.082], [7.67, 7.213, 6.614], [10.526, 6.285, 3.107], [5.212, 7.299, 7.995], [10.039, 8.121, 5.305], [3.729, 0.159, 6.334], [5.11, 7.975, 2.155], [0.572, 9.136, 2.862], [8.045, 7.753, 1.285], [2.335, 1.477, 8.332], [1.404, 9.502, 7.734], [5.457, 0.799, 4.67], [0.729, 3.558, 6.766], [3.937, 2.474, 2.953], [9.506, 10.364, 7.354]], "Si": [[1.667, 8.385, 10.461], [4.177, 7.494, 9.394], [7.747, 3.636, 9.293], [9.883, 7.112, 9.275], [5.372, 4.916, 0.551], [9.425, 9.759, 5.664], [2.244, 8.705, 2.759], [8.515, 1.734, 4.571], [6.975, 7.691, 8.116], [5.062, 0.932, 9.143], [9.633, 3.905, 6.887], [10.531, 0.12, 2.828], [5.687, 5.574, 4.041], [9.409, 6.849, 6.333], [1.591, 7.77, 7.693], [1.934, 3.15, 7.959], [4.427, 7.454, 6.47], [9.604, 4.964, 3.837], [4.075, 4.299, 5.866], [2.709, 6.341, 5.036], [2.642, 3.522, 0.189], [2.153, 0.313, 7.017], [4.168, 10.143, 4.772], [8.361, 1.079, 7.706], [4.214, 9.744, 10.268], [8.24, 3.769, 1.912], [6.599, 3.077, 6.552], [4.803, 3.343, 8.705], [1.214, 3.234, 5.088], [3.286, 4.138, 2.956], [10.605, 10.018, 8.65], [0.881, 6.033, 1.592], [10.424, 4.241, 10.003], [7.016, 0.049, 4.326], [2.839, 1.243, 2.248], [8.836, 9.249, 0.461], [7.519, 0.731, 1.828], [0.334, 7.769, 3.903], [6.851, 8.011, 5.273], [6.813, 8.031, 2.474], [5.292, 0.942, 6.654], [4.062, 6.816, 1.526], [6.625, 10.16, 7.841], [5.537, 2.374, 3.754], [4.949, 9.669, 1.905], [7.067, 0.55, 10.177], [0.539, 3.022, 2.228], [1.269, 0.912, 5.048], [9.632, 1.454, 0.092], [1.959, 0.871, 9.947], [8.238, 6.297, 0.293]]}}, "run_times": ["melt and quenches on learned NEPs in LAMMPS, and an anneal on PET-MAD-S 1.6, 6 runs (98 to 102 atoms): 3,416 to 3,981 s each on 4 vCPUs (AMD EPYC, Intel Xeon).", "r²SCAN+rVV10 relaxation in VASP, 6 runs (98 to 102 atoms): 373 to 802 s each on 16 vCPUs (AMD EPYC, Intel Xeon).", "r²SCAN response to a field in VASP, with no result: 51 s on 16 vCPUs (Intel Xeon).", "r²SCAN+rVV10 elastic constants in VASP, 6 runs (98 to 102 atoms): 651 to 1,404 s each on 16 vCPUs (AMD EPYC, Intel Xeon).", "HSE06 levels in VASP, 4 runs (98 to 102 atoms): 91 to 113 s each on 16 vCPUs (AMD EPYC).", "r²SCAN optical spectrum in VASP, 4 runs (98 to 102 atoms): 395 to 549 s each on 16 vCPUs (AMD EPYC, Intel Xeon).", "r²SCAN response to a field in VASP, 3 runs (98 to 102 atoms): 1,092 to 1,552 s each on 16 vCPUs (AMD EPYC).", "r²SCAN+rVV10 force constants in VASP, 3 runs (98 to 102 atoms): 563 to 725 s each on 16 vCPUs (AMD EPYC, Intel Xeon)."]}